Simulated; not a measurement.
{"formula": "Pt7Ag4", "space_group": "C2/m", "property": "plasma frequency and Fermi velocity", "method": {"name": "r²SCAN", "program": "The DFT code and BoltzTraP2 26.3.1", "known_error": "In our tests on 28 metals, its plasma frequencies missed the measured ones by 13% in the median and were mostly too high, most of all in the magnets Fe and FeSn, at 1.7 and 2.6 times the measured."}, "notes": ["BoltzTraP2 interpolated the bands from 2521 irreducible k-points. The sums over the Fermi surface are at 300 K, without spin–orbit coupling. The plasma frequency is Drude's, unscreened. All electrons are taken to have one mean free path λ, which isn't calculated. Correlations that make electrons heavier are left out."], "values": {"plasma_frequency_eV": 4.62, "rms_fermi_velocity_1e5_m_per_s": 4.24, "resistivity_times_mean_free_path_1e-16_ohm_m2": 10.8, "lowest_plasma_frequency_eV": 3.3, "highest_plasma_frequency_eV": 6.1, "resistivity_times_mean_free_path_along_best_axis_1e-16_ohm_m2": 6.37, "resistivity_times_mean_free_path_along_worst_axis_1e-16_ohm_m2": 20.8}, "structure": {"cell": {"a": 18.634, "b": 2.774, "c": 7.003, "beta": 105.44}, "sites": [["Pt", "2a", 0, 0, 0], ["Pt", "4i", 0.0813, 0, 0.7084], ["Pt", "4i", 0.1841, 0, 0.4504], ["Pt", "4i", 0.4485, 0, 0.6465], ["Ag", "4i", 0.2777, 0, 0.1867], ["Ag", "4i", 0.3618, 0, 0.9218]], "relaxed_in": "r²SCAN", "starting_structure": "a calculated one from the Alexandria database"}, "ground_state": {"method": "r²SCAN", "program": "dft", "energy_above_hull_meV_per_atom": 26, "magnetic_order": "none"}, "notes_on_the_results": {"notes": ["The plasma frequency is 6.10 eV along b, 4.00 at 25° from [10−1] and 3.30 at 25° from [101], with a root mean square of 4.62. On their own k-mesh, these sums have 0.72 states per eV and atom at the Fermi level.", "The resistivity times λ is 6.37 × 10⁻¹⁶ Ω m² along b, 13.7 at 24° from [10−1] and 20.8 at 25° from [101], with a harmonic mean of 10.8."]}, "run_times": {"this_property": ["r²SCAN single point with band energies, 11 runs (11 atoms, 320 k-points): from 15 s (bands at 138 k-points) to 28 s (bands at 320 k-points) on 16 vCPUs (AMD EPYC), summing to 4.1 min.", "BoltzTraP2, band interpolation and Boltzmann transport, 4 runs (11 atoms): from 9 s (13 bands, 343 irreducible k-points) to 38 s (13 bands, 2,521 irreducible k-points) on 4 vCPUs (AMD EPYC), summing to 69 s.", "Together these used 70 vCPU-minutes."]}}